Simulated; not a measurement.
{"formula": "Rb3TlTe2", "space_group": "Ibam", "property": "orbital make-up of the electronic states", "method": {"name": "r²SCAN+rVV10, with Löwdin's projections of the states", "program": "our DFT code", "known_error": "In our tests on 61 crystals, our DFT code and VASP agreed within 0.05 eV on a centre and 1 point on a share nine times in ten, but another choice of orbitals often changes a share by 10 to 60% of itself, and typically moves a centre by 0.1 eV, or by 0.3 for an early metal's d and 0.7 for a metal's p."}, "notes": ["Our DFT code projects the states on free atoms' orbitals, made orthogonal by Löwdin's method, and our own script averages over energy, so counts and shares are approximate.", "A shell's centre is the mean energy of the middle 80% of its filled states, over all its element's atoms, and its marks are the means around their 10% and 90% points. Its count includes its share of the bonds, so a formally empty shell has one too.", "Energies are from the valence-band top, and states are counted down to −17 eV. A shell may have gaps between its marks, so its centre is a mean and needn't be a level. Weight in a distant band can pull a mark far out, and the centre too.", "The shares of the highest filled and the lowest empty state are means over any states that are degenerate with them. Those within 0.3 eV can differ, since a flatter band nearby can outweigh that state.", "The rest of the states lies in shells that aren't named, such as most elements' outer s, or in no orbital, as between the atoms. Most metals' empty p shells aren't projected on, so their neighbours' counts and shares take in part of that weight.", "These states are calculated without spin–orbit coupling, which would split Rb 4p, Te 5p and Tl 6p.", "The remaining notes are on the crystal's structure and ground state.", "The gap in r²SCAN+rVV10 is typically 20 to 30% too narrow, by our tests."], "structure": {"cell": {"a": 7.532, "b": 18.305, "c": 7.485}, "sites": [["Rb", "4a", 0, 0, 0.25], ["Rb", "8j", 0.24, 0.3224, 0], ["Tl", "4b", 0.5, 0, 0.25], ["Te", "8j", 0.2391, 0.6242, 0]], "relaxed_in": "r²SCAN+rVV10", "starting_structure": "a calculated one from the Alexandria database"}, "values": {"filled_shells": {"Rb 4p": {"electrons_per_atom": 6.0, "centre_eV": -11.72, "lower_mark_eV": -12.0, "upper_mark_eV": -11.5}, "Tl 6s": {"electrons_per_atom": 1.9, "centre_eV": -5.24, "lower_mark_eV": -6.3, "upper_mark_eV": -1.0}, "Tl 6p": {"electrons_per_atom": 1.3, "centre_eV": null, "lower_mark_eV": null, "upper_mark_eV": -1.3}, "Te 5s": {"electrons_per_atom": 1.8, "centre_eV": -9.67, "lower_mark_eV": -10.4, "upper_mark_eV": -9.2}, "Te 5p": {"electrons_per_atom": 5.0, "centre_eV": -1.22, "lower_mark_eV": -2.0, "upper_mark_eV": -0.5}}, "shares_within_0.3_eV_of_the_valence_band_top_percent": {"Te 5p": 80, "Tl 6s": 13, "Te 5s": 1, "Tl 6p": 1, "the rest": 6}, "shares_within_0.3_eV_of_the_conduction_band_bottom_percent": {"Tl 6p": 51, "Te 5p": 23, "Te 5s": 5, "the rest": 20}, "shares_of_the_highest_filled_state_percent": {"Te 5p": 82, "Tl 6s": 13, "the rest": 4}, "shares_of_the_lowest_empty_state_percent": {"Tl 6p": 47, "Te 5p": 24, "Te 5s": 6, "the rest": 23}}, "ground_state": {"method": "r²SCAN+rVV10", "program": "our DFT code", "energy_above_hull_meV_per_atom": 38, "magnetic_order": "none"}, "notes_on_the_results": {"notes": ["Part of Tl 6p lies far down, among the s bands, which pull its lower mark down to −10.1 eV, and can pull its centre too, which comes out at −2.77 eV, so neither is given as a value.", "The highest energy at which Rb 4p holds most of the states is −11.57 eV, with no empty range between that and the next filled states."]}, "run_times": {"this_property": ["Our DFT code, r²SCAN+rVV10 single point with density of states (12 atoms, 4×4×4 k-mesh, 8×8×8 k-mesh for the density of states): 23 s on 16 vCPUs (AMD EPYC)."]}}